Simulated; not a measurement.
{"film": "amorphous AlN", "guest": "Nb", "method": "Plane-wave PAW DFT in our DFT code, at Γ, in fixed periodic cells with one added atom of the guest. Many starts were proposed by a learned potential, and r²SCAN found every structure here, with a cutoff of 330 eV, coarse grids and a held total spin. Energies are single points at those structures, with a free spin and the program's search for lower electronic states, in r²SCAN, r²SCAN+rVV10 and PBEsol at 570 eV, and in HSE06 and DD-PBE0 at 510 eV. (The cutoffs are smooth, and the program's warnings quote their upper ends, 10% higher.) Another method may prefer another site, spin or path than r²SCAN's. DD-PBE0 is PBE0 with 1/ε∞ of exact exchange, here 0.23. A full shell with a wide gap was tested for a magnetic state only in r²SCAN. There is no spin–orbit coupling, and no thermal or zero-point term. A cell's highest filled and lowest empty Kohn–Sham levels are given where they lie at the guest, shifted for its images, which can put them outside the gap.", "cells": "The film is modelled by 6 periodic cells, with no surface, which were chosen from 12 for a low energy and a wide gap. First the learned potential PET-MAD-S 1.6 quenched them from the melt at a median rate of about 100 K/ps, with springs to keep hot anions from pairing. r²SCAN, in an earlier build of our DFT code, then aged each by keeping whichever of over 100 local disturbances lowered it, and r²SCAN+rVV10 relaxed it to zero stress. This record uses 3 of them.", "check_against_measurements": "We found no measured energy of solution or charge level to check these against. Ten ions' bonds in silica, two silicate glasses and As₂Se₃ were a mean of 3.7% from those in X-ray absorption, and mostly too long, which missed our mark of 3%. The measured ions have compensating charges nearby, which these lack, and six are in a glass of another composition.", "known_errors": "Cells scatter by a median 0.14 eV, and in 10 trials another seed's first search moved the stablest energy by a mean of 0.15 eV (each about 6% of a typical one), and at worst by 0.65 eV. In cells four times as large, 9 energies at charge +1 moved by a mean of 0.02 eV (about 1%), 16 at +2 by 0.10 eV (2%), and 10 at higher charges by 0.25 eV (5%), and at worst by 0.53 eV. About a tenth of charged sites have a potential that is centred away from the guest, and can be further off. VASP's r²SCAN, at the same structures, differed from 21 energies of solution by a mean of 0.04 eV (1.5%). A search twice as hard found a site over 0.1 eV lower for 16 of 81 charges, and ended that much higher for 3. Real films have rarer and deeper sites, and other defects, than a few small cells do, and their density may differ.", "film_alone": {"atoms_in_a_cell": {"Al": 54, "N": 54}, "density_g_per_cm3": 3.11, "r²SCAN_permittivity_at_Γ_as_a_median_of_three_cells": {"static": 9.71, "optical": 4.26}, "gap_at_Γ_eV": {"r²SCAN": 2.81, "r²SCAN+rVV10": 2.77, "PBEsol": 2.27, "HSE06": 3.54, "DD-PBE0": 4.12}}, "definitions": "An energy of solution is that of moving one atom from its own crystal (bcc Nb, relaxed in each semilocal method on a dense mesh), or from the vacuum, to the lowest site found in a cell. Any electrons go to or from the middle of that method's gap. A real contact sets another Fermi level, and each eV higher adds the charge × 1 eV, so a negative energy needn't mean that the metal dissolves. A charge is the whole cell's, and needn't be the guest's oxidation state. Its images are corrected by Kumagai and Oba's scheme. Charges from 0 to +4 were tried. A learned potential relaxed over 100 starts in a cell, in its voids and its bonds, and at each charge r²SCAN relaxed the lowest few and some others. The guest replaces no atom, so a slow reaction with the film could end lower. A charge has values only if r²SCAN leaves no loose electron, hole or spin in the film in at least half of the cells, though the film's own bonds may take up or give a pair of electrons. A level under 0 or over the gap lies in a band. Two of the film's atoms count as bonded up to 0.33 Å over their covalent radii's sum, unless both are Si, Ge, B or P and they share two or more N, O or C neighbours. A bond is listed as broken or made only if their distance also changes by over 0.5 Å, and a metal's contacts with metals, Si or Ge aren't listed.", "stablest_charge_at_mid-gap": {"r²SCAN": "+2", "r²SCAN+rVV10": "+2", "PBEsol": "+2", "HSE06": "+2", "DD-PBE0": "+2"}, "its_mean_energy_of_solution_eV": {"from_its_crystal": {"r²SCAN": 2.31, "r²SCAN+rVV10": 2.17, "PBEsol": 1.98}, "from_the_free_atom": {"r²SCAN": -4.11, "r²SCAN+rVV10": -4.59, "PBEsol": -5.72, "HSE06": -4.56, "DD-PBE0": -4.57}}, "references'_moments_μB": {"the_free_atom": 5.0}, "mean_charge_levels_over_the_valence_edge_eV": {"r²SCAN": {"+4/+3": 0.76, "+3/+2": 1.12, "+2/+1": 1.75, "+1/0": 1.94}, "r²SCAN+rVV10": {"+4/+3": 0.76, "+3/+2": 1.12, "+2/+1": 1.73, "+1/0": 1.94}, "PBEsol": {"+4/+3": 0.48, "+3/+2": 1.07, "+2/+1": 1.52, "+1/0": 1.89}, "HSE06": {"+4/+3": 1.37, "+3/+2": 1.67, "+2/+1": 2.42, "+1/0": 2.54}, "DD-PBE0": {"+4/+3": 1.64, "+3/+2": 1.96, "+2/+1": 2.7, "+1/0": 2.84}}, "methods_agree_on": {"the_stablest_charge": true, "the_sign_from_its_crystal": true, "the_sign_from_the_free_atom": true}, "by_charge": {"0": {"mean_from_its_crystal_eV": {"r²SCAN": 3.19, "r²SCAN+rVV10": 3.06, "PBEsol": 3.12}, "mean_from_the_free_atom_eV": {"r²SCAN": -3.23, "r²SCAN+rVV10": -3.7, "PBEsol": -4.58, "HSE06": -3.14, "DD-PBE0": -3.16}, "r²SCAN_lowest_sites": {"cell 1": {"from_its_crystal_eV": 3.02, "film's_bonds_changed": {"broken": {"Al–N": 4}, "made": {"Al–N": 4}}, "neighbours_Å": "N 1.93, N 2.07, Al 2.73, N 2.77, Al 2.77, N 2.93, Al 3.07", "guest's_Bader_charge_e": 0.18, "cell's_moment_μB": 1.0, "guest's_Hirshfeld_moment_μB": 0.62, "highest_filled_level": {"over_the_film's_valence_edge_eV": 1.44, "share_on_the_guest": 0.54}, "lowest_empty_level": {"over_the_film's_valence_edge_eV": 2.8, "share_on_the_guest": 0.35}, "atoms_within_3.6_Å_of_the_guest_xyz": "N 1.83 -0.53 0.26; N -1.77 -0.01 1.08; Al 1.63 -0.05 2.06; Al 0.07 2.49 -1.10; N 0.33 -1.46 2.33; Al 0.55 -0.33 -2.69; Al -2.60 -1.13 -0.16; N -1.38 -2.57 -0.24; Al 0.04 -2.87 1.09; Al -1.29 -0.69 2.79; Al 2.18 -2.12 -0.82; N -2.84 -0.25 -1.80; N 1.09 -2.17 -2.36; Al -2.42 1.44 2.06; Al 3.49 0.17 -0.15; N -1.72 2.73 -1.56; N 2.34 1.69 2.15"}, "cell 2": {"from_its_crystal_eV": 3.38, "film's_bonds_changed": {"broken": {"Al–N": 8}, "made": {"Al–N": 7}}, "neighbours_Å": "N 2.10, N 2.17, N 2.54, Al 2.60, N 2.65, Al 2.85", "guest's_Bader_charge_e": 0.4, "cell's_moment_μB": 3.0, "guest's_Hirshfeld_moment_μB": 1.79, "highest_filled_level": {"over_the_film's_valence_edge_eV": 2.01, "share_on_the_guest": 0.58}, "atoms_within_3.6_Å_of_the_guest_xyz": "N 0.71 -1.49 1.30; N 1.12 -0.68 -1.73; N 2.40 0.59 0.56; Al -1.59 -1.99 -0.51; N -1.04 1.28 -2.08; Al -0.42 -0.47 -2.70; Al 2.35 0.70 -1.33; Al 1.27 1.74 1.87; Al 2.55 -1.19 1.07; Al -0.05 2.79 -1.44; Al 0.42 -0.84 3.02; N -2.91 -1.52 0.73; Al 1.85 -2.43 -1.56; N 1.78 2.54 -1.47; N -1.79 -1.73 -2.40; N -0.54 2.58 2.37; N -1.41 -0.32 3.27"}, "cell 3": {"from_its_crystal_eV": 3.16, "film's_bonds_changed": {"broken": {"Al–N": 3}, "made": {"Al–N": 2}}, "neighbours_Å": "N 2.16, N 2.16, N 2.30, Al 2.56, Al 2.94", "guest's_Bader_charge_e": 0.17, "cell's_moment_μB": 3.0, "guest's_Hirshfeld_moment_μB": 1.77, "highest_filled_level": {"over_the_film's_valence_edge_eV": 1.58, "share_on_the_guest": 0.57}, "atoms_within_3.6_Å_of_the_guest_xyz": "N 1.49 -1.41 -0.67; N -0.81 1.98 0.31; N 0.12 1.06 -2.04; Al -1.57 -1.54 -1.30; Al 1.25 -0.41 -2.31; Al 0.31 -2.78 -0.14; Al 0.23 2.67 -1.13; Al -2.06 -1.48 1.48; Al 0.18 2.48 1.73; N -0.44 -2.59 1.56; Al -2.53 1.54 0.99; Al 2.96 -1.24 0.46; Al -1.55 1.03 -2.78; N 1.91 1.91 2.06; N -2.51 0.16 2.37; Al 1.73 0.33 2.98; N -3.07 -1.75 -0.08; N -2.44 -0.55 -2.54; N 2.48 -1.21 2.30"}}}, "+1": {"mean_from_its_crystal_eV": {"r²SCAN": 2.65, "r²SCAN+rVV10": 2.51, "PBEsol": 2.36}, "mean_from_the_free_atom_eV": {"r²SCAN": -3.77, "r²SCAN+rVV10": -4.25, "PBEsol": -5.34, "HSE06": -3.91, "DD-PBE0": -3.94}, "r²SCAN_lowest_sites": {"cell 1": {"from_its_crystal_eV": 2.52, "charge_correction_in_that_eV": 0.12, "film's_bonds_changed": {"broken": {"Al–N": 5}, "made": {"Al–N": 5}}, "neighbours_Å": "N 1.84, N 2.13, N 2.22, Al 2.49, N 2.74, Al 3.00", "cell's_moment_μB": 0, "highest_filled_level": {"over_the_film's_valence_edge_eV": 0.92, "share_on_the_guest": 0.37}, "lowest_empty_level": {"over_the_film's_valence_edge_eV": 2.78, "share_on_the_guest": 0.43}, "atoms_within_3.6_Å_of_the_guest_xyz": "N 0.05 0.35 -1.81; N -2.04 -0.45 0.45; N 1.40 1.27 1.17; Al -0.26 -2.46 -0.32; N -0.16 -2.23 1.59; Al 2.42 -0.20 1.48; Al -0.45 2.17 -1.93; Al 2.80 -0.42 -0.98; Al -1.69 -1.28 2.12; Al 1.82 2.44 -0.22; N 0.08 3.22 -0.52; Al -2.95 0.88 1.42; Al -2.95 -1.49 -0.84; Al 0.17 -0.77 -3.33; N 2.81 1.45 -1.55"}, "cell 2": {"from_its_crystal_eV": 2.7, "charge_correction_in_that_eV": 0.15, "film's_bonds_changed": {"broken": {"Al–N": 8}, "made": {"Al–N": 7}}, "neighbours_Å": "N 2.14, N 2.15, N 2.45, N 2.54, Al 2.65, Al 2.87", "guest's_Bader_charge_e": 0.75, "cell's_moment_μB": 2.0, "guest's_Hirshfeld_moment_μB": 1.36, "highest_filled_level": {"over_the_film's_valence_edge_eV": 1.1, "share_on_the_guest": 0.56}, "lowest_empty_level": {"over_the_film's_valence_edge_eV": 2.16, "share_on_the_guest": 0.46}, "atoms_within_3.6_Å_of_the_guest_xyz": "N 0.62 -1.56 1.32; N 1.11 -0.73 -1.69; N 2.32 0.49 0.60; N -1.06 1.20 -1.97; Al -1.53 -2.13 -0.44; Al -0.43 -0.54 -2.67; Al 2.35 0.64 -1.31; Al 1.26 1.69 1.94; Al 2.50 -1.29 1.12; Al -0.09 2.77 -1.42; Al 0.37 -0.92 3.06; N 1.72 2.46 -1.41; N -2.85 -1.54 0.73; N -1.78 -1.78 -2.31; Al 1.84 -2.49 -1.52; N -0.55 2.49 2.40"}, "cell 3": {"from_its_crystal_eV": 2.74, "charge_correction_in_that_eV": 0.24, "film's_bonds_changed": {"broken": {"Al–N": 3}, "made": {"Al–N": 2}}, "neighbours_Å": "N 1.99, N 2.02, N 2.41, Al 2.59, Al 2.85, Al 3.35", "guest's_Bader_charge_e": 0.54, "cell's_moment_μB": 0.0, "guest's_Hirshfeld_moment_μB": 0.08, "highest_filled_level": {"over_the_film's_valence_edge_eV": 0.84, "share_on_the_guest": 0.52}, "lowest_empty_level": {"over_the_film's_valence_edge_eV": 2.04, "share_on_the_guest": 0.36}, "atoms_within_3.6_Å_of_the_guest_xyz": "N -0.79 1.81 0.23; N 1.32 -1.34 -0.75; N 0.08 1.07 -2.16; Al -1.61 -1.48 -1.39; Al 1.20 -0.36 -2.45; Al -2.06 -1.46 1.33; Al 0.23 -2.88 -0.25; Al 0.23 2.65 -1.24; Al 0.16 2.49 1.63; N -0.46 -2.63 1.44; Al -2.59 1.54 0.89; Al 2.91 -1.24 0.34; N 1.89 1.92 1.93; Al 1.72 0.34 2.85; N -2.53 0.17 2.24; N 0.13 -0.44 3.39; Al -1.58 1.04 -2.93; N 2.46 -1.22 2.18; Al 0.78 -2.09 2.76; N -3.11 -1.72 -0.20"}}}, "+2": {"mean_from_its_crystal_eV": {"r²SCAN": 2.31, "r²SCAN+rVV10": 2.17, "PBEsol": 1.98}, "mean_from_the_free_atom_eV": {"r²SCAN": -4.11, "r²SCAN+rVV10": -4.59, "PBEsol": -5.72, "HSE06": -4.56, "DD-PBE0": -4.57}, "r²SCAN_lowest_sites": {"cell 1": {"from_its_crystal_eV": 2.01, "charge_correction_in_that_eV": 0.5, "film's_bonds_changed": {"broken": {"Al–N": 4}, "made": {"Al–N": 4}}, "neighbours_Å": "N 1.87, N 2.14, N 2.20, N 2.26, Al 2.59, Al 3.06", "cell's_moment_μB": 1.0, "guest's_Hirshfeld_moment_μB": 0.73, "highest_filled_level": {"over_the_film's_valence_edge_eV": 0.87, "share_on_the_guest": 0.56}, "lowest_empty_level": {"over_the_film's_valence_edge_eV": 2.37, "share_on_the_guest": 0.34}, "atoms_within_3.6_Å_of_the_guest_xyz": "N 0.13 0.38 -1.83; N -2.09 -0.26 0.42; N 1.36 1.33 1.11; N -0.05 -1.71 1.47; Al 2.20 -0.27 1.35; Al -1.67 -1.02 2.11; Al -0.37 2.24 -1.94; Al 2.89 -0.30 -0.97; Al -0.38 -3.15 0.29; Al 1.88 2.56 -0.22; Al -2.83 -1.34 -0.90; Al -2.89 1.11 1.39; N 0.19 3.35 -0.57; Al 0.26 -0.66 -3.42; N -1.80 -2.89 -1.01"}, "cell 2": {"from_its_crystal_eV": 2.14, "charge_correction_in_that_eV": 0.67, "film's_bonds_changed": {"broken": {"Al–N": 7}, "made": {"Al–N": 6}}, "neighbours_Å": "N 1.86, N 2.09, N 2.18, N 2.58, Al 2.96", "guest's_Bader_charge_e": 1.48, "cell's_moment_μB": 1.0, "guest's_Hirshfeld_moment_μB": 0.65, "highest_filled_level": {"over_the_film's_valence_edge_eV": 0.97, "share_on_the_guest": 0.52}, "lowest_empty_level": {"over_the_film's_valence_edge_eV": 2.03, "share_on_the_guest": 0.5}, "atoms_within_3.6_Å_of_the_guest_xyz": "N 1.04 -1.43 0.56; N 0.20 0.39 -2.04; N 1.34 1.53 0.77; N -1.73 1.88 -0.32; Al -0.46 2.16 -1.64; Al 1.20 0.72 2.57; Al -2.54 -1.29 0.81; Al 0.34 -2.18 2.11; Al 1.49 -2.58 -0.75; Al 1.93 -0.19 -2.64; Al -2.82 1.37 1.24; Al 0.63 3.27 0.64; Al 2.92 1.74 -0.34; N 0.16 -0.78 3.41; Al -1.01 -0.38 -3.37; Al -3.13 1.00 -1.36"}, "cell 3": {"from_its_crystal_eV": 2.78, "charge_correction_in_that_eV": 0.71, "film's_bonds_changed": {"broken": {"Al–N": 4}, "made": {"Al–N": 3}}, "neighbours_Å": "N 1.88, N 2.17, N 2.28, N 2.45, Al 2.63", "guest's_Bader_charge_e": 1.11, "cell's_moment_μB": 1.0, "guest's_Hirshfeld_moment_μB": 0.64, "highest_filled_level": {"over_the_film's_valence_edge_eV": 0.87, "share_on_the_guest": 0.53}, "atoms_within_3.6_Å_of_the_guest_xyz": "N 0.68 -0.20 -1.74; N 0.61 -1.60 1.33; N 0.32 2.01 1.03; N -2.22 0.82 0.63; Al -1.70 -2.00 -0.11; Al -1.15 1.45 2.24; Al 2.45 -1.16 1.35; Al 2.33 1.71 1.01; Al 0.38 1.22 -2.84; Al 1.90 -1.59 -1.92; Al 0.09 3.36 -0.28; Al -0.39 -1.64 2.93; N 3.06 -1.40 -0.41; Al 0.65 -3.32 0.41; N -0.28 2.76 -2.02; N -1.64 -0.16 3.13; Al -3.46 0.58 -0.75"}}}, "+3": {"mean_from_its_crystal_eV": {"r²SCAN": 2.6, "r²SCAN+rVV10": 2.43, "PBEsol": 2.04}, "mean_from_the_free_atom_eV": {"r²SCAN": -3.83, "r²SCAN+rVV10": -4.33, "PBEsol": -5.66, "HSE06": -4.46, "DD-PBE0": -4.48}, "r²SCAN_lowest_sites": {"cell 1": {"from_its_crystal_eV": 2.47, "charge_correction_in_that_eV": 1.29, "film's_bonds_changed": {"broken": {"Al–N": 4}, "made": {"Al–N": 5}}, "neighbours_Å": "N 1.85, N 2.02, N 2.12, N 2.22, Al 3.11", "cell's_moment_μB": 0, "highest_filled_level": {"over_the_film's_valence_edge_eV": -0.45, "share_on_the_guest": 0.25}, "lowest_empty_level": {"over_the_film's_valence_edge_eV": 1.19, "share_on_the_guest": 0.54}, "atoms_within_3.6_Å_of_the_guest_xyz": "N 0.08 0.27 -1.83; N 1.24 1.22 1.03; N -2.07 -0.30 0.36; N -0.04 -1.74 1.37; Al 2.18 -0.39 1.31; Al -1.69 -1.09 2.06; Al -0.40 2.17 -2.02; Al 2.91 -0.36 -1.04; Al 1.86 2.50 -0.30; Al -0.41 -3.24 0.23; N 0.15 3.25 -0.62; Al -2.85 -1.41 -0.95; Al -2.93 1.04 1.34; Al 0.22 -0.74 -3.47"}, "cell 2": {"from_its_crystal_eV": 2.34, "charge_correction_in_that_eV": 1.55, "film's_bonds_changed": {"broken": {"Al–N": 7}, "made": {"Al–N": 6}}, "neighbours_Å": "N 1.84, N 1.99, N 2.09, N 2.47, Al 3.02", "guest's_Bader_charge_e": 1.69, "cell's_moment_μB": 0, "highest_filled_level": {"over_the_film's_valence_edge_eV": -0.33, "share_on_the_guest": 0.34}, "lowest_empty_level": {"over_the_film's_valence_edge_eV": 1.35, "share_on_the_guest": 0.55}, "atoms_within_3.6_Å_of_the_guest_xyz": "N 0.96 -1.49 0.51; N 0.20 0.24 -1.96; N 1.28 1.44 0.82; N -1.70 1.78 -0.25; Al -0.46 2.12 -1.60; Al 1.27 0.68 2.65; Al -2.56 -1.37 0.82; Al 0.35 -2.24 2.11; Al 1.49 -2.67 -0.76; Al 1.96 -0.28 -2.63; Al 0.63 3.23 0.68; Al 2.91 1.68 -0.31; Al -2.89 1.32 1.28; N 0.17 -0.81 3.37; Al -3.12 0.93 -1.33; Al -1.02 -0.48 -3.36"}, "cell 3": {"from_its_crystal_eV": 2.98, "charge_correction_in_that_eV": 1.6, "film's_bonds_changed": {"broken": {"Al–N": 4}, "made": {"Al–N": 3}}, "neighbours_Å": "N 1.86, N 1.98, N 2.25, N 2.38, Al 2.66", "guest's_Bader_charge_e": 1.47, "cell's_moment_μB": 0, "highest_filled_level": {"over_the_film's_valence_edge_eV": -0.48, "share_on_the_guest": 0.42}, "lowest_empty_level": {"over_the_film's_valence_edge_eV": 1.33, "share_on_the_guest": 0.5}, "atoms_within_3.6_Å_of_the_guest_xyz": "N 0.63 -0.11 -1.75; N 0.58 -1.48 1.18; N 0.33 2.04 0.88; N -2.18 0.86 0.45; Al -1.74 -2.00 -0.23; Al -1.16 1.52 2.13; Al 2.51 -1.13 1.24; Al 2.35 1.83 0.91; Al 1.87 -1.51 -2.04; Al 0.36 1.29 -2.92; Al -0.42 -1.57 2.82; N 3.03 -1.31 -0.53; Al 0.62 -3.30 0.27; N -1.65 -0.09 2.98; Al 0.07 3.43 -0.41; Al -3.11 -0.34 1.67; N 2.87 0.51 2.04; N 1.04 -3.06 -1.55; N -0.30 2.86 -2.16"}}}, "+4": {"mean_from_its_crystal_eV": {"r²SCAN": 3.24, "r²SCAN+rVV10": 3.06, "PBEsol": 2.7}, "mean_from_the_free_atom_eV": {"r²SCAN": -3.18, "r²SCAN+rVV10": -3.7, "PBEsol": -5.0, "HSE06": -4.05, "DD-PBE0": -4.06}, "r²SCAN_lowest_sites": {"cell 1": {"from_its_crystal_eV": 2.73, "charge_correction_in_that_eV": 2.1, "film's_bonds_changed": {"broken": {"Al–N": 8}, "made": {"Al–N": 6}}, "neighbours_Å": "N 1.86, N 2.05, N 2.07, N 2.15", "guest's_Bader_charge_e": 2.08, "cell's_moment_μB": 1.0, "guest's_Hirshfeld_moment_μB": 0.53, "highest_filled_level": {"over_the_film's_valence_edge_eV": -0.58, "share_on_the_guest": 0.41}, "lowest_empty_level": {"over_the_film's_valence_edge_eV": 0.73, "share_on_the_guest": 0.52}, "atoms_within_3.6_Å_of_the_guest_xyz": "N 0.13 0.24 -1.84; N 1.35 1.25 0.92; N -2.04 -0.26 0.27; N -0.01 -1.74 1.26; Al -1.68 -1.08 1.96; Al 2.53 -0.09 1.34; Al -0.37 2.15 -2.08; Al 1.89 2.53 -0.43; Al -0.40 -3.22 0.14; N 0.16 3.26 -0.70; Al -2.87 -1.40 -0.99; Al -2.95 1.05 1.25; Al 3.14 -0.23 -1.37; Al 0.25 -0.69 -3.51"}, "cell 2": {"from_its_crystal_eV": 3.11, "charge_correction_in_that_eV": 2.15, "film's_bonds_changed": {"broken": {"Al–N": 10}, "made": {"Al–N": 10}}, "neighbours_Å": "N 1.95, N 2.09, N 2.17, N 2.27, N 2.40, N 2.42", "guest's_Bader_charge_e": 2.17, "cell's_moment_μB": 1.0, "guest's_Hirshfeld_moment_μB": 0.68, "highest_filled_level": {"over_the_film's_valence_edge_eV": -0.51, "share_on_the_guest": 0.57}, "lowest_empty_level": {"over_the_film's_valence_edge_eV": 0.7, "share_on_the_guest": 0.6}, "atoms_within_3.6_Å_of_the_guest_xyz": "N -1.05 -1.62 -0.26; N -1.17 1.73 0.18; N 1.83 -0.91 -0.71; N 0.00 0.82 -2.11; N -0.21 -0.53 2.33; N 1.60 1.65 0.77; Al -1.67 1.58 -1.60; Al 2.74 0.09 0.63; Al 1.71 0.08 -2.24; Al -0.94 -2.15 1.58; Al 1.15 0.95 2.50; Al 0.16 2.95 0.29; Al -2.87 -1.00 -0.62; Al -2.66 1.56 1.20; Al -1.00 -0.42 -3.18; Al -0.52 -3.06 -1.38; N -2.64 0.07 -2.17; N -3.43 -0.10 0.89; N 2.55 -0.41 2.49"}, "cell 3": {"from_its_crystal_eV": 3.88, "charge_correction_in_that_eV": 2.33, "film's_bonds_changed": {"broken": {"Al–N": 6}, "made": {"Al–N": 5}}, "neighbours_Å": "N 1.99, N 2.08, N 2.13, N 2.16, N 2.57, Al 2.91, N 2.92", "guest's_Bader_charge_e": 2.07, "cell's_moment_μB": 1.0, "guest's_Hirshfeld_moment_μB": 0.71, "highest_filled_level": {"over_the_film's_valence_edge_eV": -0.3, "share_on_the_guest": 0.58}, "lowest_empty_level": {"over_the_film's_valence_edge_eV": 0.98, "share_on_the_guest": 0.58}, "atoms_within_3.6_Å_of_the_guest_xyz": "N 1.71 -0.40 -0.95; N 0.33 -1.42 1.48; N -0.90 -1.48 -1.24; N -0.21 1.40 1.63; N -1.42 1.94 -0.89; Al 0.58 -1.07 -2.38; Al 0.50 0.01 2.67; Al -0.27 2.75 0.38; Al -1.35 -2.05 1.47; Al -2.80 0.78 -0.12; N -2.59 -0.59 1.21; N 0.14 0.48 -3.32; Al 2.99 1.04 -1.14; Al 1.24 -3.00 1.12; Al -2.50 -1.30 -2.16; Al -0.99 1.93 -2.85"}}}}, "doubts": ["The cells are too small for a higher charge, which may be stabler.", "Some of these results are doubtful; see the notes after them."], "notes_on_the_results": {"doubts": ["At charge 0 in cell 2, in r²SCAN, r²SCAN+rVV10, PBEsol, HSE06 and DD-PBE0, much of the spin lies in the film, away from the guest.", "At charge 0 in cell 2, the film ends 0.13 eV lower in r²SCAN once the guest is taken out again, and that gain isn't counted.", "At charge 0 in cell 3, in PBEsol, much of the spin lies in the film, away from the guest.", "At charge +1 in cell 2, the film ends 0.13 eV lower in r²SCAN once the guest is taken out again, and that gain isn't counted."]}, "run_times": ["the guest's starting places, by geometry alone, 3 runs: 5 to 7 s each on 4 vCPUs (AMD EPYC 9755).", "relaxations with a learned potential, and not DFT, 30 runs (109 atoms): 4 to 16 s each on one shared H100.", "relaxations at each charge, in r²SCAN at the searches' cutoff, in our DFT code, 3 runs (109 atoms): 153 to 201 s each on one H100.", "single points in r²SCAN, then r²SCAN+rVV10, then PBEsol, with the search for lower states, in our DFT code, 18 runs (108 to 109 atoms): 38 to 456 s each on 8 vCPUs (AMD EPYC, AMD EPYC 9755).", "single points in HSE06, then DD-PBE0, with the search for lower states, in our DFT code, 3 runs (108 atoms): 12 to 17 s each on one H200.", "relaxations at each charge, in r²SCAN at the searches' cutoff, in our DFT code, 2 runs (109 atoms): 555 to 590 s each on 4 vCPUs (AMD EPYC 9755).", "single points in HSE06, then DD-PBE0, with the search for lower states, in our DFT code, 15 runs (109 atoms): 22 to 62 s each on one H100.", "relaxations of the film with the guest taken out, in r²SCAN at the searches' cutoff, in our DFT code, 3 runs (108 atoms): 232 to 548 s each on 4 vCPUs (AMD EPYC 9755).", "single points in r²SCAN, with the search for lower states, in our DFT code, 3 runs (108 atoms): 165 to 220 s each on 8 vCPUs (AMD EPYC 9755).", "the free atom in r²SCAN, in our DFT code (1 atoms): 62 s on 8 vCPUs (AMD EPYC).", "the free atom in r²SCAN+rVV10, in our DFT code (1 atoms): 88 s on 8 vCPUs (AMD EPYC).", "the free atom in PBEsol, in our DFT code (1 atoms): 135 s on 8 vCPUs (AMD EPYC).", "the free atom in HSE06, in our DFT code (1 atoms): 79 s on 8 vCPUs (AMD EPYC).", "the free atom in DD-PBE0, in our DFT code (1 atoms): 191 s on 8 vCPUs (Intel Xeon Platinum 8259CL).", "the guest's own crystal, relaxed in r²SCAN, in our DFT code (1 atoms): 11 s on 8 vCPUs (AMD EPYC).", "the guest's own crystal, relaxed in r²SCAN+rVV10, in our DFT code (1 atoms): 13 s on 8 vCPUs (AMD EPYC).", "the guest's own crystal, relaxed in PBEsol, in our DFT code (1 atoms): 10 s on 8 vCPUs (AMD EPYC)."]}